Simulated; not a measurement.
{"formula": "BaSrZrSnO6", "space_group": "F-43m", "property": "piezoelectric response", "method": {"name": "r²SCAN, from the Berry phases and stresses of strained cells, the Born charges and the vibrations at Γ, at 0 K", "program": "dft", "known_error": "In our tests of r²SCAN on three crystals like wurtzite, d₃₃ was 2 to 20% from the measured one, and a soft crystal's coefficients, or those whose electrons' and atoms' parts largely cancel, can be much further off."}, "notes": ["The values leave out spin–orbit coupling.", "The remaining notes are on the crystal's structure and ground state.", "The gap in r²SCAN is typically 20 to 30% too narrow, by our tests."], "caution": "Some of these results are doubtful; see the notes after them.", "structure": {"cell": {"a": 8.27}, "sites": [["Ba", "4a", 0, 0, 0], ["Sr", "4b", 0.5, 0.5, 0.5], ["Zr", "4c", 0.25, 0.25, 0.25], ["Sn", "4d", 0.75, 0.75, 0.75], ["O", "24g", 0.5016, 0.25, 0.25]], "relaxed_in": "r²SCAN", "starting_structure": "a calculated one from the Materials Project"}, "values": {"largest_longitudinal_e_C_per_m2": null, "largest_longitudinal_d_pC_per_N": null, "largest_shear_d_pC_per_N": null, "size_of_hydrostatic_d_pC_per_N": null, "largest_longitudinal_g_mV_m_per_N": null, "largest_thickness_coupling_k2_percent": null, "largest_shear_thickness_coupling_k2_percent": null, "largest_clamped_film_e31f_C_per_m2": null, "largest_harvesting_figure_GPa": null, "e_C_per_m2": null, "d_pC_per_N": null}, "ground_state": {"method": "r²SCAN", "program": "dft", "energy_above_hull_meV_per_atom": 20, "magnetic_order": "none"}, "notes_on_the_results": {"notes": ["No reliable coefficients were found. A vibration at Γ is imaginary, at 112i cm⁻¹, so in r²SCAN the crystal would distort, unless zero-point motion or heat holds it. The response to a strain is given only at a minimum. That vibration's kinetic energy is 100% O. Moving the atoms along the vibration at 112i cm⁻¹ would lower the space group to I-4, R3 or Cm, or further, depending on how its components are combined."]}, "run_times": {"this_property": ["r²SCAN DFPT Γ-point phonons, permittivity and Born charges with their ground state (10 atoms, 4×4×4 k-mesh, further k-points of its own for the field's response): 39 s on 4 vCPUs (AMD EPYC)."]}}